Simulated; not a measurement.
{"formula": "La2AuZn3Al4", "space_group": "P-4m2", "property": "Mössbauer parameters", "of": {"nucleus": "197Au"}, "method": {"name": "r²SCAN", "program": "dft", "known_error": "Those of linear gold(I) were 11 to 38% too small, and those of square-planar gold(III) up to 1.9 mm/s off, most of all where the measured one is near zero."}, "notes": ["Spin–orbit coupling is left out, which can move the gradients at and beside Au. In our tests it moved some heavy elements' by next to nothing, and Bi's in Bi₂Se₃ by over half.", "The line was fitted to shifts from −1.47 to +2.45 mm/s, so one outside that range may be further off."], "values": {"sites": {"Au": {"isomer_shift_mm_per_s": null, "quadrupole_splitting_mm_per_s": -1.7, "Vzz_1e21_V_per_m2": -16.0, "asymmetry": 0, "Vzz_axis": "along c"}}}, "structure": {"cell": {"a": 4.331, "c": 10.725}, "sites": [["La", "2g", 0, 0.5, 0.2503], ["Au", "1a", 0, 0, 0], ["Zn", "1b", 0.5, 0.5, 0], ["Zn", "2g", 0, 0.5, 0.6352], ["Al", "1c", 0.5, 0.5, 0.5], ["Al", "1d", 0, 0, 0.5], ["Al", "2g", 0, 0.5, 0.8708]], "relaxed_in": "r²SCAN", "starting_structure": "a calculated one from the Alexandria database"}, "ground_state": {"method": "r²SCAN", "program": "dft", "energy_above_hull_meV_per_atom": 32, "magnetic_order": "none"}, "notes_on_the_results": {"notes": ["The parameters are for atoms at rest. Velocities are for the γ ray of 77.3 keV. The splitting has the sign of eQVzz, for the ground level's tabulated quadrupole moment Q of +547 mb (Stone, IAEA, INDC(NDS)-0833, 2021).", "At Au the isomer shift comes out as +4.31 mm/s.", "By Löwdin's projections in the DFT code, Au's d orbitals hold 9.58 electrons, and dxy + dx²−y² − (dxz + dyz)/2 − dz² is +0.02, with z along the axis of Vzz. These counts move charge from anions to cations, so they compare only between sites with like neighbours, and to about 0.03 electron. A positive imbalance makes Vzz more positive, but uneven p orbitals, which aren't counted, often outweigh it.", "The isomer shift is against a source in Pt, from the density at the nucleus by a straight line that is fitted to the measured shifts of 12 sites. It misses those by nearly a fifth of their range, so the shift isn't given as a value."]}, "run_times": {"this_property": ["r²SCAN single point with electric field gradients (10 atoms, 1,960 k-points): 58 s on 4 vCPUs (Intel Xeon).", "r²SCAN single point with electric field gradients on a coarser k-mesh as a check (10 atoms, 968 k-points): 42 s on 4 vCPUs (Intel Xeon).", "r²SCAN single point (10 atoms, 432 k-points): 31 s on 4 vCPUs (AMD EPYC).", "Together these used 8.7 vCPU-minutes."]}}